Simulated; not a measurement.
{"formula": "KMn5Br12", "space_group": "C2/m", "property": "band gap", "method": {"name": "HSE06, without phonons or spin–orbit coupling", "program": "dft", "known_error": "In our tests HSE06 and r²SCAN disagreed on which magnets are half-metals, as on Co₂MnSi and Co₂FeSi, and we have no test of one spin's gap against measurement."}, "notes": ["HSE06 exaggerates a metal's splitting of the spins, and can make a half-metal of one that really has no such gap, or no moments.", "The calculation keeps the crystal's symmetry, so it could miss a gap that needs orbitals or charges to order, or atoms to pair.", "The remaining notes are on the crystal's structure and ground state.", "r²SCAN+U+rVV10 can choose the wrong magnetic order, or give one to a crystal that really has none."], "caution": "The crystal's structure or ground state is in some doubt; see the notes after the results.", "structure": {"cell": {"a": 6.825, "b": 11.814, "c": 12.773, "beta": 100.31}, "sites": [["K", "2a", 0, 0, 0], ["Mn", "2d", 0, 0.5, 0.5], ["Mn", "4g", 0, 0.3333, 0], ["Mn", "4h", 0, 0.166, 0.5], ["Br", "4i", 0.1256, 0, 0.3799], ["Br", "4i", 0.3508, 0, 0.873], ["Br", "8j", 0.1279, 0.3337, 0.3831], ["Br", "8j", 0.2388, 0.1967, 0.1272]], "relaxed_in": "r²SCAN+U+rVV10 (U = 1.7 eV on Mn)", "starting_structure": "a calculated one from the Alexandria database"}, "values": {"band_gap_eV": 0.0, "gap_of_one_spin_eV": 4.76, "sizes_of_the_largest_moments_within_atomic_spheres_μB": {"Mn": 4.58}}, "ground_state": {"method": "r²SCAN+U+rVV10", "program": "dft", "energy_above_hull_meV_per_atom": 49, "band_gap_eV": 0.0, "magnetic_order": "ferromagnetic", "kind_of_order_is_decided_in_this_method": false}, "notes_on_the_results": {"notes": ["It is a half-metal in HSE06: the minority spin has a gap of 4.76 eV, with the Fermi level about 0.9 eV above the gap's lower edge.", "In r²SCAN+U+rVV10 it is a half-metal too.", "The remaining notes are on the crystal's structure and ground state.", "The magnetic order is undecided, since the lowest states are too close to rank with confidence.", "The ground state's Fermi level lies about 0.1 eV below a gap of about 3.3 eV, with 1 hole between them for every 18 atoms.", "The crystal comes out as a metal with its U, which suits insulators: a U favours moments, and an order of charges or orbitals that would open a gap can be missed."]}, "run_times": {"this_property": ["HSE06 single point with band energies, 2 runs (18 atoms, 32 k-points, bands at 3 k-points, spin-polarised): 1.9 min each on 32 vCPUs (Intel Xeon).", "PBEsol+U single point, 2 runs (18 atoms, 9 k-points, spin-polarised): 7 to 16 s each on 4 vCPUs (Intel Xeon).", "PBEsol+U search for the lowest filling of the orbitals (18 atoms, 9 k-points, spin-polarised, light settings): 38 s on 4 vCPUs (Intel Xeon).", "Together these used 2.1 vCPU-hours."]}}